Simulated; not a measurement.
{"formula": "TaNS", "space_group": "R-3m", "property": "surface energy and band edges", "of": {"face": "(0 0 0 1)", "termination": "S, with Ta at 1.60 Å beneath it as cut"}, "method": {"name": "r²SCAN+rVV10 on a slab, with HSE06 for the band edges that are marked so", "program": "dft", "known_error": "In our tests on ten faces, ionisation energies were on average 0.4 eV off in HSE06 and 0.8 in r²SCAN, and up to 1.1 and 1.7 too low (MgO), and seven faces' affinities 0.3 and 0.4 eV off on average, and up to 0.9 and 1.2; the surface energy is untested."}, "notes": ["Layers, chains or molecules can stay where the learned potential left them, with forces under the limit, so the outer atoms' moves are unsure.", "The cut breaks no bond between nearest neighbours.", "The slab is bare and stoichiometric. A learned potential (PET-OMat) chose its cut and starting positions, from which r²SCAN+rVV10 relaxed it, with its middle held. A reconstruction may have been missed.", "The values leave out spin–orbit coupling."], "caution": "The crystal's structure or ground state is in some doubt; see the notes after the results.", "values": {"surface_energy_J_per_m2": 0.17, "cleavage_energy_meV_per_A2": 20.7, "ionisation_energy_eV": 6.66, "electron_affinity_eV": 5.63, "ionisation_energy_hse06_eV": 6.94, "electron_affinity_hse06_eV": 5.41, "gap_at_face_eV": 1.03, "tensile_surface_stress_averaged_over_directions_N_per_m": 0.0, "outer_atoms_move_out_from_slab_middle_A": {"S": 0.01}}, "structure": {"cell": {"a": 3.433, "c": 27.318}, "sites": [["Ta", "6c", 0, 0, 0.217], ["N", "6c", 0, 0, 0.1384], ["S", "6c", 0, 0, 0.391]], "relaxed_in": "r²SCAN+rVV10", "starting_structure": "a calculated one from the Alexandria database", "slab": {"atoms": 18, "thickness_A": 27.3, "surface_cell": {"a": 3.43, "b": 3.43, "gamma": 120.0}}}, "ground_state": {"method": "r²SCAN+rVV10", "program": "dft", "energy_above_hull_meV_per_atom": 0, "magnetic_order": "none"}, "notes_on_the_results": {"notes": ["The remaining notes are on the crystal's structure and ground state.", "The crystal's relaxation moved far from the starting structure.", "At its size, the gap in r²SCAN+rVV10 is typically 20 to 40% too narrow, by our tests, and can be under half the real one."]}, "run_times": {"this_property": ["The learned potential PET-OMat, first guess at the structure, which DFT may not use (6 atoms): 7 s on 4 vCPUs (AMD EPYC).", "The learned potential PET-OMat, screening and relaxations of candidate slabs (at most 128 atoms, 13 faces): 71 s on 16 vCPUs (Intel Xeon).", "r²SCAN+rVV10 relaxation in a fixed cell (12 atoms, 25 k-points, cell with vacuum, 4 steps): 8 s on 4 vCPUs (AMD EPYC).", "r²SCAN+rVV10 relaxation in a fixed cell (18 atoms, 25 k-points, cell with vacuum, 2 steps): 7 s on 16 vCPUs (AMD EPYC).", "r²SCAN+rVV10 single point, 4 runs: from 5 s (12 atoms, 16 k-points, cell with vacuum) to 16 s (12 atoms, 36 k-points, cell with vacuum) on 4 vCPUs, summing to 40 s.", "r²SCAN+rVV10 single point with band energies (18 atoms, 36 k-points, bands at 19 k-points, cell with vacuum): 7 s on 16 vCPUs (AMD EPYC).", "r²SCAN+rVV10 single point with band energies, 2 runs (6 atoms, bands at 1 k-point): 7 s (169 k-points) and 8 s (100 k-points) on 4 vCPUs.", "HSE06 single point with band energies (6 atoms, 169 k-points, bands at 3 k-points): 14 s on 16 vCPUs (AMD EPYC).", "HSE06 single point (12 atoms, 16 k-points, cell with vacuum): 12 s on 16 vCPUs (AMD EPYC).", "Together these used 34 vCPU-minutes."]}}